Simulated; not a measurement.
{"formula": "ZnSe", "space_group": "F-43m", "property": "a dopant's or impurity's charge states, levels and formation energy", "of": {"defect": "Al on Zn's site"}, "series": ["Guests on Zn's site in ZnSe (F-43m)", "Al on Zn's site in different crystals"], "results": {"r²SCAN": {"method": {"name": "r²SCAN supercell at one k-point, searched from several starting structures in PBEsol, corrected for its size, and set against HSE06's band edges, with the energies of the states that are stable or nearly so from a larger supercell of 128 atoms", "program": "VASP 6.6.1 for the supercells and the alignment of the band edges, and our DFT code for the host's permittivities, gap in HSE06 and competing phases, with our own scripts for the search, the relaxations and the size correction", "known_error": "As it's run here, 16 levels of single donors were 0.12 eV from measured ones on average, or 39% of their mean depth. It gave no value for 4 more, which may be the harder ones. The tests of the method as it's run here weren't blind: the calculation, and our rules for which values count, were refined after results on those cases had been seen, though nothing was fitted to them. With earlier builds and no larger supercell, a blind test missed our pass mark on 20 donors, whose depths were 0.15 eV from measured ones on average (75% of the mean depth). Formation energies were checked only for 8 interstitial 3d metals in Si, and were 0.43 eV (16%) from measured ones on average, and mostly too low.", "formation_energies": "They are VASP's, all raised by 0.01 eV, which is our DFT code's difference from it on single points at a charge of +1, each with its own elements. That is because VASP's PAW files here are lighter."}, "values": {"host_band_gap_in_HSE06_eV": 2.42, "stable_charges": [1, 0], "transition_levels": [{"charges": "+1/0", "rests_on": "a hydrogen-like model with r²SCAN's band mass", "above_valence_band_eV": 2.4, "below_conduction_band_eV": 0.02, "kind": "shallow donor"}], "formation_energy_with_fermi_level_at_valence_band_top_eV": {"+1": -1.53, "0": 0.87}, "formation_energy_with_fermi_level_in_mid_gap_eV": -0.32, "growth_for_these_energies": {"favours_the_defect": "most", "chemical_potentials_from_elements_at_0_K_eV": {"Al": -0.07, "Zn": 0.0}, "in_equilibrium_with": ["elemental Zn", "solid ZnAl₂Se₄ from the Materials Project"]}}, "bader_charges": {"method": "Bader's partition of r²SCAN's density in our DFT code, on VASP's structures and spins, in units of e. They are usually much smaller than formal charges.", "by_the_cell's_charge": {"+1": {"guest": 2.25, "atom_that_it_replaces": 0.84, "nearest_neighbours": [{"element": "Se", "count": 4, "mean_charge": -1.09, "in_the_perfect_crystal": -0.84}]}}}, "second_code": {"method": "Our DFT code repeated the stable states in r²SCAN as single points on VASP's structures and spins, with its own PAW files and its own energies of the elements. It then searched each for a lower electronic state, with the spin free and the atoms held. The structures, the band edges, any change in a larger supercell and any hydrogen-like estimate are taken from the first calculation, so those aren't checked.", "formation_energy_from_the_elements_in_mid_gap": {"VASP_eV": -0.39, "dft_eV": -0.38, "difference_as_percent": 1.3}, "search_by_charge": {"+1": "It found no state more than 0.05 eV lower."}}}, "HSE06": {"method": {"name": "HSE06 supercell at one k-point, with the atoms relaxed from where r²SCAN left them after a search in PBEsol, and corrected for its size, with r²SCAN's changes of energy in a larger supercell of 128 atoms", "program": "Our DFT code, after the semilocal runs in VASP 6.6.1, with our own scripts for the search, the relaxations and the size correction", "known_error": "As it's run here, 19 levels of single donors were 0.10 eV from measured ones on average, or 32% of their mean depth. It gave no value for 1 more, which may be the harder ones. The tests of the method as it's run here weren't blind: the calculation, and our rules for which values count, were refined after results on those cases had been seen, though nothing was fitted to them. With an earlier build of VASP, no larger supercell and the atoms held, a blind test missed our pass mark on 20 donors, whose depths were 0.13 eV from measured ones on average (59% of the mean depth)."}, "values": {"host_band_gap_eV": 2.42, "stable_charges": [1, 0], "transition_levels": [{"charges": "+1/0", "rests_on": "a hydrogen-like model with r²SCAN's band mass", "above_valence_band_eV": 2.4, "below_conduction_band_eV": 0.02, "kind": "shallow donor"}]}}, "DD-RSH-CAM": {"method": {"name": "DD-RSH-CAM supercell at one k-point, with the atoms relaxed from where r²SCAN left them after a search in PBEsol, and corrected for its size, with r²SCAN's changes of energy in a larger supercell of 128 atoms", "program": "Our DFT code, after the semilocal runs in VASP 6.6.1, with our own scripts for the search, the relaxations and the size correction", "known_error": "As it's run here, 20 levels of single donors were 0.15 eV from measured ones on average, or 50% of their mean depth, and mostly too deep. The tests of the method as it's run here weren't blind: the calculation, and our rules for which values count, were refined after results on those cases had been seen, though nothing was fitted to them. With an earlier build of VASP, no larger supercell and the atoms held, a blind test missed our pass mark on 17 donors, whose depths were 0.19 eV from measured ones on average (79% of the mean depth)."}, "values": {"host_band_gap_eV": 3.08, "stable_charges": [1, 0], "transition_levels": [{"charges": "+1/0", "rests_on": "a hydrogen-like model with r²SCAN's band mass", "above_valence_band_eV": 3.06, "below_conduction_band_eV": 0.02, "kind": "shallow donor"}]}}}, "agreement": "The functionals r²SCAN, HSE06 and DD-RSH-CAM agree that this defect can turn positive (a donor level), and that it is stable at a charge of +1 and 0. A level counts here however deep it is, and needn't dope the crystal. The one level that can be compared is (+1/0): r²SCAN, HSE06 and DD-RSH-CAM make it shallow by the same hydrogen-like model, and differ by under 1% of the gap. These results aren't independent: the hybrids start from r²SCAN's structures and spins, or from each other's, and try no other charge, and r²SCAN takes HSE06's band edges.", "formation_energy_from_the_elements_in_mid_gap": {"about": "The guest comes from its element at 0 K, and any atom that it replaces returns to its own, so no compound limits their chemical potentials. The Fermi level is in the middle of HSE06's gap, and each method has its own lowest charge there. The elements have r²SCAN's structures and magnetic orders in each method, but for weak moments and moves worth under 0.05 eV, and any change that r²SCAN found in a larger supercell is added in each. Unless it's noted otherwise, the r²SCAN and rev-vdW-DF2 values are VASP's, shifted by our DFT code's difference from it on single points in r²SCAN. The HSE06 value comes from the same code and supercells as its levels, with no dispersion forces. The rev-vdW-DF2 value comes from single points in VASP on r²SCAN's structures and spins, at each charge within 0.5 eV of the lowest in r²SCAN. HSE06's and rev-vdW-DF2's formation energies haven't been checked against measurements.", "r²SCAN": {"program": "VASP, shifted towards our DFT code", "charge": 1, "energy_eV": -0.38}, "HSE06": {"program": "our DFT code", "charge": 1, "energy_eV": -0.36, "by_charge_with_fermi_level_at_valence_band_top_eV": {"+1": -1.57}}, "rev-vdW-DF2": {"program": "VASP, shifted towards our DFT code", "charge": 1, "energy_eV": -0.43}, "agreement": {"on_the_sign": "they agree", "spread_eV": 0.07, "spread_as_percent_of_the_mean_size": 18}}, "explaining_quantities": {"about": "These are for the first supercell, and the charges that came out stable, except those whose energy is only an estimate. Each functional relaxes from the last one's structure, and stops once it's predicted to gain under 8 meV more (16 in r²SCAN, after its first step), so distances may be a few hundredths of an Å off its own minimum, or still the last one's. One k-point can split bonds that should be equal, by as much as 6% for a soft centre in a narrow gap, and so a splitting of that size doesn't show a real distortion. A guest's move off its site may be false too. Orbitals are Kohn–Sham ones at the supercell's one k-point, which misses the band edges, and count from that functional's own valence-band top with no correction for the cell's charge, so they aren't transition levels. The nearest atoms needn't all be bonded.", "host_band_edges_on_r²SCAN's_structure_with_the_mean_potentials_aligned": {"r²SCAN": {"valence_band_top_eV": 0.0, "conduction_band_bottom_eV": 1.86}, "HSE06": {"valence_band_top_eV": -0.34, "conduction_band_bottom_eV": 2.08}}, "host_static_permittivity_in_r²SCAN_principal_values": [9.5, 9.5, 9.5], "r²SCAN": {"moments_and_shares": "within VASP's atomic spheres", "nearest_atoms_of_the_replaced_atom_Å": {"Se": [2.45, 2.45, 2.46, 2.46]}, "by_charge": {"+1": {"nearest_atoms_Å": {"Se": [2.4, 2.41, 2.41, 2.41]}, "guest_off_its_site_Å": 0.0, "largest_move_of_a_host_atom_Å": 0.05, "the_cell's_moment_μB": 0, "highest_filled_orbital": {"eV": -0.15, "percent_on_the_guest": 0}, "lowest_empty_orbital": {"eV": 2.83, "percent_on_the_guest": 3}}}}, "HSE06": {"moments_and_shares": "Hirshfeld's and Voronoi's, in our DFT code", "nearest_atoms_of_the_replaced_atom_Å": {"Se": [2.45, 2.45, 2.46, 2.46]}, "by_charge": {"+1": {"no_atom_moved_in_this_functional": true, "nearest_atoms_Å": {"Se": [2.4, 2.41, 2.41, 2.41]}, "guest_off_its_site_Å": 0.0, "largest_move_of_a_host_atom_Å": 0.05, "the_cell's_moment_μB": 0, "highest_filled_orbital": {"eV": -0.18, "percent_on_the_guest": 0}, "lowest_empty_orbital": {"eV": 3.43, "percent_on_the_guest": 5}}}}, "DD-RSH-CAM": {"moments_and_shares": "Hirshfeld's and Voronoi's, in our DFT code", "nearest_atoms_of_the_replaced_atom_Å": {"Se": [2.45, 2.45, 2.46, 2.46]}, "by_charge": {"+1": {"nearest_atoms_Å": {"Se": [2.39, 2.39, 2.39, 2.39]}, "guest_off_its_site_Å": 0.01, "largest_move_of_a_host_atom_Å": 0.07, "the_cell's_moment_μB": 0, "highest_filled_orbital": {"eV": -0.19, "percent_on_the_guest": 0}, "lowest_empty_orbital": {"eV": 4.07, "percent_on_the_guest": 6}}}}}, "structure": {"host": {"relaxed_in": "r²SCAN", "relaxed_by": "our DFT code", "cell": {"a": 5.667}, "sites": [["Zn", "4a", 0, 0, 0], ["Se", "4c", 0.25, 0.25, 0.25]], "starting_structure": "a measured one from the Crystallography Open Database"}, "defect_in_r²SCAN": {"supercell_vectors_Å": [[-8.5, 0.0, 8.5], [0.0, 8.5, 8.5], [-8.5, 8.5, 0.0]], "the_16_nearest_atoms_from_the_guest_by_charge_Å": {"+1": [["Se", -1.39, 1.39, -1.39], ["Se", 1.39, 1.39, 1.39], ["Se", 1.39, -1.39, -1.39], ["Se", -1.39, -1.4, 1.39], ["Zn", 2.85, -2.85, 0.03], ["Zn", -0.04, -2.84, -2.85], ["Zn", -2.85, -2.84, -0.03], ["Zn", -2.85, 0.04, 2.85], ["Zn", 2.85, -0.02, 2.85], ["Zn", 0.03, -2.85, 2.85], ["Zn", 2.85, 0.04, -2.85], ["Zn", -2.85, -0.02, -2.85], ["Zn", 0.03, 2.86, -2.85], ["Zn", 2.85, 2.86, -0.04], ["Zn", -0.04, 2.86, 2.85], ["Zn", -2.86, 2.86, 0.03]]}}}, "notes": {"on all the methods": ["Charges from +1 to −1 were calculated, in a supercell of 54 atoms whose images lie 12.0 Å apart. There, at one mean-value k-point, away from Γ, VASP relaxed 16 defect structures with PBEsol, and then, with r²SCAN, the best at each charge that the defect held. A relaxation stops, often at its first step in the second functional, once it is predicted to gain under 4 meV more in the first or 8 meV in the second (16 after its first step), and that gain is counted. One that runs out of steps may have up to 50 meV left. The size correction (after Kumagai and Oba) uses a static permittivity of 9.5. Of the structures in PBEsol, 4 began from random distortions, at a charge of +1. Where PBEsol left other forms near the best there, the lowest few were relaxed in r²SCAN too. That stage found no clearly lower state that is counted.", "Only the nearest neighbours are listed, so longer bonds may be left out.", "Every value leaves out spin–orbit coupling, which in r²SCAN narrows the host's gap by 0.12 eV (7%).", "The host was relaxed with its symmetry kept. On a coarser k-mesh that both codes took, VASP's gap with the supercell's PAW files differs from our DFT code's in HSE06 by −0.020 eV (−0.8%), and in DD-RSH-CAM by −0.033 eV (−1.1%).", "DD-RSH-CAM's share of exact exchange comes from the electronic permittivity in r²SCAN, and wasn't made self-consistent. Fitted to the screening in the random-phase approximation on r²SCAN's bands, its inverse range is 1.23 Å⁻¹.", "The search can still miss a lower structure. In 91 settled defects of a random sample, twelve further random starting structures at each charge that they held lowered the least energy at some Fermi level by over 0.1 eV in 11, in r²SCAN's first supercell. The median of those falls was 0.4 eV (17% of the gap), and the largest 1.9 eV. Counting unstable charges too, 27 of 424 states fell by over 0.1 eV. This record's values include no such further random structures.", "To scale any error here, 0.1 eV is 4.1% of this crystal's gap in HSE06. The tests and other runs of ours that the methods' notes cite mostly used earlier builds of the programs."], "on r²SCAN": ["Aligned by the mean electrostatic potential, HSE06's valence-band top lies 0.34 eV below r²SCAN's, and its conduction-band bottom 0.22 eV above r²SCAN's, whose gap is 1.86 eV with the supercell's settings. Unless it is said below, a deep level stays put while those edges move, so its depth changes by that edge's shift.", "With r²SCAN, VASP also relaxed the states that are stable or nearly so in a larger supercell, of 128 atoms whose images lie 16.0 Å apart, and corrected them likewise. That changed their energies by −0.01 eV at +1. The results include those changes, while the structures are the first cell's. Any other charge takes the change of the nearest one that was repeated. Counting from the valence-band top, the first cell alone gave (+1/0) shallow, about 0.021 eV from the conduction-band bottom by a hydrogen-like model.", "The level (+1/0) is shallow: no deeper state of its electron was found by a search that began in PBEsol, and a hydrogen-like model with a calculated band mass of 0.14 free-electron masses binds it by roughly 0.021 eV.", "At a charge of +1, it has 4 Se at 2.41 Å, where Zn had 4 Se at 2.45 Å.", "With the Fermi level at the valence-band top, the formation energy is 4.53 eV at a charge of −1. By these runs that charge is never stable, and in a larger cell the defect may not keep it.", "With the Fermi level less than 1.53 eV above the valence-band top its energy is below zero, so it would form until it had pushed the Fermi level back.", "HSE06 often makes so wide a gap too narrow, by a few tenths of an eV or, in the widest, by over 2 eV, so levels may lie further from one edge or both than is given, and one just inside the true gap may be missed. The edges' error also passes into the formation energies of charged states, and of those with a shallow or localised carrier.", "The chemical potentials rest on energies at 0 K in r²SCAN, by our DFT code, of the elements, the host and any competing phases, each relaxed within its symmetry and searched for lower magnetic states in small cells. Those phases were picked from lists of known and predicted crystals by earlier calculations and learned potentials' estimates, so one may have been missed. Unmeasured cells that seem to be only the host with a little of the guest weren't counted."], "on HSE06": ["Our DFT code then relaxed the perfect cell and three of the defect's structures in HSE06, on the same lattice. The perfect cell's atoms hardly moved. The valence-band top is the perfect cell's highest level, moved by HSE06's step from its k-point to the true top, and the gap of 2.4 eV is HSE06's by our DFT code.", "At each structure's end our DFT code searched for a lower electronic state, with the net spin free. The atoms were held in that search, so it can miss a state that is lower only once they have moved. For the states that count it found none more than 0.03 eV lower.", "With r²SCAN, VASP also relaxed the states that are stable or nearly so in a larger supercell, of 128 atoms whose images lie 16.0 Å apart, and corrected them likewise. That changed their energies by −0.01 eV at +1. HSE06 wasn't run in that cell, and its energies at those charges are given the same changes. Any other charge takes the change of the nearest one that was repeated.", "As the Fermi level rises through the gap, the defect's charge goes from +1 to 0. (+1/0) is shallow: no deeper state of its electron was found, and a hydrogen-like model with a calculated band mass of 0.14 free-electron masses binds it by roughly 0.021 eV. No negative state was found to be stable in the gap.", "Counting from the valence-band top, the study from r²SCAN's energies, in the same gap, has (+1/0) shallow, about 0.021 eV from the conduction-band bottom by a hydrogen-like model.", "At a charge of +1, it has 4 Se at 2.41 Å, where Zn had 4 Se at 2.45 Å.", "The defect's own relaxation in HSE06 gained 0.00 eV at +1, 0.01 eV at 0 and 0.01 eV at −1.", "A shallow level's depth isn't the hybrid's own, since the model takes the mass and permittivity that the study in r²SCAN used. HSE06 often makes so wide a gap too narrow, by a few tenths of an eV or, in the widest, by over 2 eV, so levels may lie further from one edge or both than is given, and one just inside the true gap may be missed."], "on DD-RSH-CAM": ["Our DFT code then relaxed the perfect cell and three of the defect's structures in DD-RSH-CAM, on the same lattice. The perfect cell's atoms hardly moved. The valence-band top is the perfect cell's highest level, moved by DD-RSH-CAM's step from its k-point to the true top, and the gap of 3.1 eV is DD-RSH-CAM's by our DFT code. DD-RSH-CAM's share of exact exchange falls from 100% at short range to 16% at long range, which is the inverse of the crystal's electronic permittivity, and is half way between at 0.4 Å.", "At each structure's end our DFT code searched for a lower electronic state, with the net spin free. The atoms were held in that search, so it can miss a state that is lower only once they have moved. For the states that count it found none more than 0.03 eV lower.", "With r²SCAN, VASP also relaxed the states that are stable or nearly so in a larger supercell, of 128 atoms whose images lie 16.0 Å apart, and corrected them likewise. That changed their energies by −0.01 eV at +1. DD-RSH-CAM wasn't run in that cell, and its energies at those charges are given the same changes. Any other charge takes the change of the nearest one that was repeated.", "As the Fermi level rises through the gap, the defect's charge goes from +1 to 0. (+1/0) is shallow: no deeper state of its electron was found, and a hydrogen-like model with a calculated band mass of 0.14 free-electron masses binds it by roughly 0.021 eV. No negative state was found to be stable in the gap (though the crossing (+1/−1) lies only 0.40 eV inside the conduction band).", "Counting from the valence-band top, the study from r²SCAN's energies, in HSE06's gap of 2.4 eV, has (+1/0) shallow, about 0.021 eV from the conduction-band bottom by a hydrogen-like model.", "At a charge of +1, it has 4 Se at 2.39 Å, where Zn had 4 Se at 2.45 Å.", "The defect's own relaxation in DD-RSH-CAM gained 0.00 eV at +1, 0.02 eV at 0 and 0.02 eV at −1.", "A shallow level's depth isn't the hybrid's own, since the model takes the mass and permittivity that the study in r²SCAN used."]}, "run_times": ["HSE06 single point, with a search for lower states, in our DFT code (54 atoms): 165 s on 8 vCPUs (AMD EPYC).", "HSE06 relaxation, with a search for lower states, in our DFT code (54 atoms): 67 s on 8 vCPUs (AMD EPYC).", "HSE06 band edges of the host in our DFT code (2 atoms): 4 s on 16 vCPUs (AMD EPYC).", "HSE06 relaxation, with a search for lower states, in our DFT code (54 atoms): 17 s on one H100.", "HSE06 relaxation, with a search for lower states, in our DFT code, 2 runs (54 atoms): 13 to 18 s each on one H200.", "DD-RSH-CAM single point, with a search for lower states, in our DFT code (54 atoms): 207 s on 8 vCPUs (AMD EPYC).", "DD-RSH-CAM relaxation, with a search for lower states, in our DFT code (54 atoms): 143 s on 8 vCPUs (AMD EPYC).", "DD-RSH-CAM band edges of the host in our DFT code (2 atoms): 8 s on 16 vCPUs (AMD EPYC).", "DD-RSH-CAM relaxation, with a search for lower states, in our DFT code (54 atoms): 21 s on one H100.", "DD-RSH-CAM relaxation, with a search for lower states, in our DFT code, 2 runs (54 atoms): 28 to 40 s each on one H200.", "HSE06 single point of a reference in our DFT code, 2 runs (1 to 2 atoms): 11 to 15 s each on 8 vCPUs (AMD EPYC).", "r²SCAN single point, with a search for lower states, in our DFT code, 2 runs (54 atoms): 35 to 38 s each on 8 vCPUs (AMD EPYC).", "r²SCAN single point of a reference in our DFT code, 2 runs (1 to 2 atoms): 3 to 4 s each on 8 vCPUs (AMD EPYC)."]}